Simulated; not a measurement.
{"formula": "Mg3VO4", "space_group": "Pm-3m", "property": "electric field gradients and quadrupole couplings", "method": {"name": "r²SCAN+U (U = 1 eV on V)", "program": "dft", "known_error": "In our tests on 74 crystals, none a known magnet or with a U, 83 quadrupole couplings lay typically 10% from the measured ones, but small ones can be far off, and in four salts with nearly degenerate d orbitals Fe's Mössbauer splittings were mostly 1.6 to 3 times too large."}, "notes": ["The gradients are for atoms at rest. Vzz is the tensor's principal value of largest size. A coupling is the size of eQVzz/h, for the isotope's tabulated quadrupole moment Q (Stone, IAEA, INDC(NDS)-0833, 2021). A site's number counts its element's sites in the structure's order.", "The gradients are those of the magnetic state, whose order, uneven filling of the orbitals or slight distortion can give a site a gradient or an asymmetry that the structure's symmetry forbids. Where it makes a site's atoms differ, the largest is given. An NQR line leaves out the hyperfine field of that order, which would split it.", "The remaining notes are on the crystal's structure and ground state.", "In our tests on oxides, the gap in r²SCAN with a U missed measured ones by 0.5 eV on average, and was about as often too wide as too narrow.", "r²SCAN+U can choose the wrong magnetic order, or give one to a crystal that really has none."], "caution": "The crystal's structure or ground state is in some doubt; see the notes after the results.", "structure": {"cell": {"a": 4.243}, "sites": [["Mg", "3c", 0, 0.5, 0.5], ["V", "1a", 0, 0, 0], ["O", "1b", 0.5, 0.5, 0.5], ["O", "3d", 0.5, 0, 0]], "relaxed_in": "r²SCAN+U (U = 1 eV on V)", "starting_structure": "a calculated one from the Alexandria database"}, "values": {"sites": {"Mg": {"Vzz_1e21_V_per_m2": -0.066, "asymmetry": 0.0, "Vzz_axis": "along ⟨100⟩ (towards a neighbouring O)", "isotope": "25Mg", "quadrupole_coupling_size_MHz": 0.317, "highest_NQR_line_MHz": 0.095}, "V": {"Vzz_1e21_V_per_m2": 0.0}, "O1": {"Vzz_1e21_V_per_m2": 0.0}, "O2": {"Vzz_1e21_V_per_m2": 1.62, "asymmetry": 0.0, "isotope": "17O", "quadrupole_coupling_size_MHz": 1.0, "highest_NQR_line_MHz": 0.301}}}, "ground_state": {"method": "r²SCAN+U", "program": "dft", "energy_above_hull_meV_per_atom": 18, "magnetic_order": "antiferromagnetic"}, "notes_on_the_results": {"notes": ["Among the atoms of Mg, Vzz lies along 3 different directions.", "The remaining notes are on the crystal's structure and ground state.", "Another structure of this formula, one from OQMD in space group P2/c, lies 14 meV per atom below the crystal.", "The lowest calculated mixture of competing phases rests on the fitted energy of V, with which that metal's compounds are usually off by 0.1 eV for each of its atoms, and seldom by over 0.3. Alloys and other metal-rich compounds of V are left out in r²SCAN+U, and one of them might lower the mixture."]}, "run_times": {"this_property": ["r²SCAN+U single point with electric field gradients (16 atoms, 6×6×6 k-mesh, spin-polarised): 14 s on 4 vCPUs (AMD EPYC)."]}}